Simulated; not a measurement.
{"formula": "PtGaF6", "space_group": "P-1", "property": "band gap and magnetic moments under pressure", "method": {"name": "r²SCAN, from cells of slightly less and more volume with the shape and atoms relaxed, at 0 K", "program": "dft", "known_error": "In our tests of r²SCAN on nine mostly stiff crystals without moments, the gap's dE/d ln V was on average 1.0 eV from the measured one and its dE/dP 7 meV per GPa, though a soft crystal's error per GPa can be many times that, and those tests say nothing of a magnet's slopes."}, "notes": ["The slopes leave out spin–orbit coupling, which can change them.", "The remaining notes are on the crystal's structure and ground state.", "With spin–orbit coupling a gap in r²SCAN is usually too narrow, so it needn't be nearer the real one than the gap without.", "The magnetic orders were compared without spin–orbit coupling, which is strong on Pt, and can change which is lowest.", "r²SCAN can choose the wrong magnetic order, or give one to a crystal that really has none."], "caution": "Some of these results are doubtful; see the notes after them.", "values": {"gap_slope_with_pressure_meV_per_GPa": -13.5, "gap_slope_with_log_volume_eV": 0.55, "least_direct_gap_slope_with_log_volume_eV": 0.25, "log_moment_slope_with_log_volume": -0.06, "hydrostatic_bulk_modulus_GPa": 40.8}, "structure": {"cell": {"a": 4.914, "b": 4.977, "c": 5.329, "alpha": 63.29, "beta": 89.6, "gamma": 61.48}, "sites": [["Pt", "1a", 0, 0, 0], ["Ga", "1f", 0.5, 0, 0.5], ["F", "2i", 0.1113, 0.1487, 0.2511], ["F", "2i", 0.2488, 0.1578, 0.7414], ["F", "2i", 0.4323, 0.4422, 0.2762]], "relaxed_in": "r²SCAN", "starting_structure": "a calculated one from the Alexandria database"}, "ground_state": {"method": "r²SCAN", "program": "dft", "energy_above_hull_meV_per_atom": 54, "band_gap_eV": 1.66, "band_gap_with_spin_orbit_eV": 1.54, "magnetic_order": "antiferromagnetic"}, "notes_on_the_results": {"notes": ["With 2% less and more volume (steps of 0.02 in ln V), and the shape and atoms relaxed, in the same magnetic order, the pressure changes by +0.89 and −0.74 GPa, which is a bulk modulus of 40.8 GPa. Each 1% of volume changes a by 0.41%, b by 0.58% and c by 0.18%, and the angles too.", "The r²SCAN gap changes by −12 meV when squeezed and by +10 meV when stretched, so dE/d ln V is 0.55 eV and dE/dP is −13.5 meV per GPa.", "The least direct gap changes by −6 meV when squeezed and by +4 meV when stretched, so its dE/d ln V is 0.25 eV and its dE/dP is −6.2 meV per GPa.", "The integral of the spin density's size, which is 0.13 μB per atom, changes by +0.11% when squeezed and by −0.12% when stretched, so d ln m/d ln V is −0.06.", "A slope of under 1 eV in the volume is within the method's error, so even its sign is unsure.", "The remaining notes are on the crystal's structure and ground state.", "Without a U, the gap in r²SCAN of a compound with moments on an open d shell can be several times too narrow."]}, "run_times": {"this_property": ["r²SCAN relaxation in a fixed cell, 11 runs (16 atoms, 224 k-points, spin-polarised): from 21 s (2 steps) to 47 s (6 steps) on 16 vCPUs, summing to 6.3 min.", "r²SCAN single point with band energies, 3 runs (16 atoms, 224 k-points, bands at 91 k-points, spin-polarised): 22 to 28 s each on 16 vCPUs (AMD EPYC), summing to 74 s.", "Together these used 2.0 vCPU-hours."]}}